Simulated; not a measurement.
{"formula": "La2Zn6Ge3", "space_group": "P-62m", "property": "pair of antisites", "of": {"defect": "Ge and Zn on each other's sites", "charge": 0}, "method": {"name": "r²SCAN supercell, relaxed in a fixed cell", "program": "dft", "known_error": "It wasn't checked against measurement; in our tests larger cells changed it by up to 0.52 eV, and may change it by more where the two atoms aren't neighbours or leave their sites."}, "notes": ["Two nearby atoms of unlike elements, from among Ge, La and Zn, were exchanged in a supercell of 66 atoms that repeats every 11.3 Å, and all atoms were relaxed in the fixed cell.", "An element's sites are numbered in the order in which the structure lists them."], "structure": {"cell": {"a": 7.673, "c": 4.136}, "sites": [["La", "2c", "1/3", "2/3", 0], ["Zn", "3f", 0.1873, 0, 0], ["Zn", "3g", 0.7111, 0, 0.5], ["Ge", "3g", 0.377, 0, 0.5]], "relaxed_in": "r²SCAN", "starting_structure": "a measured one from the Crystallography Open Database"}, "values": {"energy_to_exchange_two_nearby_atoms_eV": 0.95}, "ground_state": {"method": "r²SCAN", "program": "dft", "energy_above_hull_meV_per_atom": 0, "magnetic_order": "none"}, "notes_on_the_results": {"notes": ["The cheapest pair that stays exchanged is Ge–Zn1 (2.53 Å), whose exchange takes 0.95 eV.", "The mean distance to the atoms that were nearest to each site goes from 2.57 to 2.51 Å with Zn on Ge's site (4 Zn and 1 Ge) and from 2.51 to 2.53 Å with Ge on Zn1's site (3 Zn and 1 Ge).", "A learned potential (PET-OMat) gave DFT its first guesses, and found no other low minimum by pushing the atoms around this pair, leaving aside any in which it goes back. Also relaxed: Ge–Zn2 (2.56 Å), 0.30 eV higher; Ge–Zn2 (2.62 Å), 0.35 eV higher; La–Zn1 (4.66 Å), 3.51 eV higher; La–Zn2 (5.37 Å) from its first guess, 3.91 eV higher; La–Zn2 (5.37 Å) from a pushed guess, 3.99 eV higher; La–Zn1 (5.27 Å), 4.14 eV higher. Part of that comparison is only on the relaxation's coarser k-points. La–Zn2 (3.44 Å) and La–Zn1 (3.27 Å) don't count, since on relaxing one of the two atoms goes back to its own site. La–Zn1 (4.66 Å), which is much dearer, fails a check, so its own energy is unsure. One Ge lies 6.6 Å away, about as far as the supercell reaches, yet its bond to one Zn, which is 4.2 Å from the defect, goes from 2.56 to 2.93 Å. So the distortion may be that of the defect and its copies together, and a lone one's may differ. A further pair was relaxed only with that potential, which puts Ge–La (3.17 Å) higher, though it can misrank them."]}, "run_times": {"this_property": ["The learned potential PET-OMat, relaxations of a supercell with an antisite pair, 2 runs (66 atoms): 60 s (6 defect positions) and 2.4 min (3 defect positions) on 16 vCPUs (AMD EPYC).", "r²SCAN relaxation in a fixed cell, 11 runs (66 atoms, 3×3×3 k-mesh): from 75 s (4 steps) to 8.3 min (22 steps) on 16 vCPUs (AMD EPYC), summing to 40 min.", "r²SCAN single point, 2 runs (11 atoms): 16 s (162 k-points) and 47 s (750 k-points) on 4 vCPUs (AMD EPYC).", "r²SCAN single point, 2 runs (66 atoms, 5×5×5 k-mesh): 3.3 to 5.8 min each on 16 vCPUs (AMD EPYC).", "Together these used 14 vCPU-hours.", "Its runs, timed or not, include those on the perfect crystal."]}}